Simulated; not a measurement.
{"formula": "YMgRh4In2", "space_group": "P4/mmm", "property": "optical response and colour of a metal", "method": {"name": "r²SCAN", "program": "dft", "known_error": "In our tests on 21 metals, its reflectance near 633 nm missed the measured one by 4 percentage points in the median, but by 19 to 28 in copper, TiN and AuAl₂, and in an earlier test by 38 in VN."}, "notes": ["The spectrum is that of independent particles, without local fields or spin–orbit coupling. The free electrons' damping isn't calculated, but taken as 0.1 eV. The transitions between bands are smeared by 0.1 eV, and their lifetimes, which would smooth peaks and dips, are left out.", "A reflectance is a flat surface's at normal incidence, and the colour is that of its mirror reflection in daylight. They and ε are means over polarisations. The film is free-standing and has that mean ε, and the sunlight is AM1.5G. The sphere is far smaller than the wavelength, and a value for a range is a mean over photon energy.", "The lowest plasmon is taken as the first energy at which ε₁ rises through zero with an ε₂ under 2, or under 5 if that zero is sharp. The strongest peak of energy loss can lie far higher. Over 8 eV ε₁ often grazes zero, so the plasmon can be many eV wide, and another zero could have counted. Its energy hasn't been tested against measurement."], "values": {"unscreened_plasma_energy_of_free_electrons_eV": 3.69, "polarisation_of_plasmon_and_onset": "none, as they are those of the mean ε", "lowest_plasmon_eV": 13.11, "interband_onset_eV": null, "reflectance_percent": {"450 nm": 51, "550 nm": 48, "633 nm": 56, "650 nm": 58}, "permittivity_at_633_nm": {"ε1": -2.8, "ε2": 19}, "interband_ε2": {"0.5 eV": 28, "0.75 eV": 32, "1 eV": 30, "1.25 eV": 27, "1.5 eV": 27, "2 eV": 18, "3 eV": 12, "5 eV": 6.4}, "plasmonic_quality_−ε1/ε2_at_633_nm": 0.15, "colour_CIELAB": {"L*": 76, "a*": 4, "b*": -1, "C*": 4}, "sunlight_absorbed_by_an_opaque_piece_percent": 45, "daylight_through_a_10_nm_film_percent": 27, "width_of_hyperbolic_range_eV": 0.0, "absorption_of_a_small_sphere_in_water_um2_per_um3": {"400 to 700 nm": 16, "700 to 1350 nm": 4.8}, "mean_interband_ε2_from_800_to_2500_nm": 29}, "structure": {"cell": {"a": 4.551, "c": 6.475}, "sites": [["Y", "1a", 0, 0, 0], ["Mg", "1d", 0.5, 0.5, 0.5], ["Rh", "4i", 0, 0.5, 0.2624], ["In", "1b", 0, 0, 0.5], ["In", "1c", 0.5, 0.5, 0]], "relaxed_in": "r²SCAN", "starting_structure": "a calculated one from the Open Quantum Materials Database"}, "ground_state": {"method": "r²SCAN", "program": "dft", "energy_above_hull_meV_per_atom": 0, "magnetic_order": "none"}, "notes_on_the_results": {"notes": ["The free electrons' plasma energy is 3.69 eV (3.7 across c and 3.8 along c). The mean ε₁ first rises through zero at 0.65 eV, but with an ε₂ of 35 that is too damped to count as a plasmon. The lowest zero that is sharp, or has little loss, is the plasmon at 13.11 eV.", "The mean ε₂ of the transitions between bands is already over 1 at 0.3 eV, the lowest energy that is looked at, so no onset is given. A clear window, in which it stays under 1 just above the plasmon, is looked for only where the plasmon lies under 5 eV.", "At 633 nm, by axis, ε is −4.3 + 16i across c and 0.43 + 25i along c.", "The absorption of a small sphere of it in water has no strong, clear peak between 0.5 and 5 eV, but rises to 72 μm² per μm³ by 5 eV. The sphere's plasmon needs ε₁ near −3.5 and a small ε₂.", "From 6.24 eV to 6.78 eV, ε₁ is negative for one polarisation and positive for another, and that is the widest of several such stretches. But to count as hyperbolic it has to be larger in size than ε₂ in both, and no such range is 0.05 eV wide. Within that stretch it comes nearest at 6.60 eV, where ε is 0.91 + 5.0i across c and −0.52 + 5.2i along c."]}, "run_times": {"this_property": ["r²SCAN single point with independent-particle optics (8 atoms, 490 k-points, 245-point k-mesh for the optics, 125 bands, k·p interpolation between the k-points): 69 s on 4 vCPUs (AMD EPYC)."]}}